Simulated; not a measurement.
{"formula": "Cs2KSmCl6", "space_group": "Fm-3m", "property": "effective masses", "method": {"name": "r²SCAN+rVV10 without spin–orbit coupling or phonons, as the bare bands' conductivity masses, averaged over each edge's carriers at 300 K", "program": "Our DFT code and BoltzTraP2 26.3.1"}, "notes": ["The distance to the next band is the least at one k-point, among the states within 0.1 eV of the edge.", "Real 4f levels, which are left out, can lie within the gap, and then take the place of a band edge.", "Spin–orbit coupling splits a degenerate valence top, and in our tests on nine cubic crystals made the holes' density-of-states mass 1.8 times lighter.", "The remaining notes are on the crystal's structure and ground state.", "A real form can lie above another if it is made at high pressure or temperature. DFT can also misrank two forms, as r²SCAN puts rutile above anatase, and hcp Co above bcc.", "Sm is calculated as trivalent, with its 4f electrons held in the core, so their moment and levels are left out. Its PAW file is pslibrary's, regenerated with an added f projector that was set by agreement with VASP.", "Sm's empty 4f level may really lie below the conduction band, and narrow the gap.", "The gap in r²SCAN+rVV10 is usually too narrow, unless a real 4f level lies inside it."], "caution": "Some of these results are doubtful; see the notes after them.", "values": {"electron_mass_mₑ": 1.5, "electron_density_of_states_mass_mₑ": 3.8, "effective_density_of_conduction_states_at_300_K_per_cm3": 1.9e+20, "conduction_bottom_at": "Γ", "distance_to_the_next_conduction_band_eV": 0.0, "hole_mass_mₑ": 3.1, "hole_density_of_states_mass_mₑ": 11, "effective_density_of_valence_states_at_300_K_per_cm3": 8.8e+20, "valence_top_at": "Γ", "distance_to_the_next_valence_band_eV": 0.0}, "structure": {"cell": {"a": 11.189}, "sites": [["Cs", "8c", 0.25, 0.25, 0.25], ["K", "4a", 0, 0, 0], ["Sm", "4b", 0.5, 0.5, 0.5], ["Cl", "24e", 0.2613, 0, 0]], "relaxed_in": "r²SCAN+rVV10", "starting_structure": "a calculated one from the Materials Project"}, "ground_state": {"method": "r²SCAN+rVV10", "program": "our DFT code", "energy_above_hull_meV_per_atom": 24, "magnetic_order_without_4f_moments": "none"}, "notes_on_the_results": {"notes": ["Three bands meet at the conduction bottom.", "Three bands meet at the valence top.", "The remaining notes are on the crystal's structure and ground state.", "Another structure of this formula, one from Alexandria in space group P2_1/c, lies 15 meV per atom below the crystal."], "on_the_method": {"known_error": "We have no test on bands as narrow as its holes', whose masses depend strongly on the functional, and whose real carriers often hop as small polarons."}}, "run_times": {"this_property": ["Our DFT code, r²SCAN+rVV10 single point with band energies, 3 runs (10 atoms, 3×3×3 k-mesh): from 9 s (bands at 1 k-point) to 13 s (bands at 16 k-points) on 4 vCPUs (AMD EPYC), summing to 32 s.", "Our DFT code, r²SCAN+rVV10 single point with band energies, 4 runs (10 atoms, 3×3×3 k-mesh): from 9 s (bands at 76 k-points) to 14 s (bands at 320 k-points) on 16 vCPUs (AMD EPYC), summing to 47 s.", "BoltzTraP2, band interpolation and Boltzmann transport (10 atoms, 13 bands, 169 irreducible k-points): 20 s on 4 vCPUs (AMD EPYC).", "Together these used 16 vCPU-minutes."]}}